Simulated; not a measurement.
{"series": "Reduction of V(V) with 2 × L, at a net charge of 0, to V(IV), with no proton", "what_changes": "the ligand L", "about": "These values are gathered from the members' own records, and the series may have further members that aren't given here. A pair of members is compared in the methods that have both. The methods disagree on it if two put it in opposite orders, each by more than any stated margin, and it's otherwise too close to tell if one is within that margin. Signs are counted likewise. A percentage is null where the mean size is within the margin. Agreement between methods doesn't show that they're right.", "quantities": [{"quantity": "standard potential against the hydrogen electrode, in V, with 12 outer waters", "methods_and_checks": ["Single points in def2-TZVPD and SMD water, with any CCSD(T) in a local approximation (DLPNO) and near its basis limit, on B3LYP-D4's structures and vibrations of the lowest forms that a learned potential proposed, at 25 °C. Any CCSD(T) has ωB97M-V's outer waters. All methods share their arrangements, which scatter by about 6 kJ/mol a solute, so small differences between members may be chance. Against 76 potentials that were measured, or follow from measured constants, ωB97M-V's values with 12 outer waters were 0.20 V off on average (34% of their mean size), with a mean error of +0.12. The other methods' average misses were: PBE0-D3(BJ) 0.19, r²SCAN-D4 0.31, CCSD(T) 0.08 (on 12). Between like-charged cases that differ only in the ion or the ligand, the 104 changes were off by 35% of their measured mean size, and 96% of the 83 of 0.2 V or more had the right sign. Within one oxidation state, the 46 changes were off by 14% of their measured mean size, and 100% of the 35 of 0.2 V or more had the right sign. The check of ωB97M-V, whose marks were 0.3 V, 50% and 85%, was passed."], "members": [{"member": "chloride", "note": "[VOCl₂(OH)(H₂O)₂] + e⁻ ⇌ [VOCl₂(OH)(H₂O)]⁻ + H₂O. Its record lists a doubt.", "ωB97M-V": 1.17, "PBE0-D3(BJ)": 1.17, "r²SCAN-D4": 0.52}, {"member": "fluoride", "note": "[VOF₂(OH)(H₂O)₂] + e⁻ ⇌ [VOF₂(OH)(H₂O)]⁻ + H₂O. Its record lists a doubt.", "ωB97M-V": 1.1, "PBE0-D3(BJ)": 1.13, "r²SCAN-D4": 0.5}], "agreement": {"margin": 0.05, "all methods": {"on_each_member's_sign": {"agree": 2, "disagree": 0}, "on_each_pair's_order": {"agree": 0, "disagree": 0, "too_close_to_tell": 1}}, "PBE0-D3(BJ) against ωB97M-V": {"on_each_member's_sign": {"agree": 2, "disagree": 0}, "on_each_pair's_order": {"agree": 0, "disagree": 0, "too_close_to_tell": 1}, "mean_difference": 0.015, "mean_absolute_difference_as_percent_of_the_mean_size": 1.3, "mean_absolute_difference_in_changes_between_members_as_percent_of_their_mean_size": 42.9}, "r²SCAN-D4 against ωB97M-V": {"on_each_member's_sign": {"agree": 2, "disagree": 0}, "on_each_pair's_order": {"agree": 0, "disagree": 0, "too_close_to_tell": 1}, "mean_difference": -0.625, "mean_absolute_difference_as_percent_of_the_mean_size": 55.1, "mean_absolute_difference_in_changes_between_members_as_percent_of_their_mean_size": 71.4}}}, {"quantity": "standard potential against the hydrogen electrode, in V, with no outer waters", "methods_and_checks": ["Single points in def2-TZVPD and SMD water, with any CCSD(T) in a local approximation (DLPNO) and near its basis limit, on B3LYP-D4's structures and vibrations of the lowest forms that a learned potential proposed, at 25 °C. Each species' form was chosen by ωB97M-V, allowing for outer waters, and so needn't be its lowest without them, or in another method. Against 76 potentials that were measured, or follow from measured constants, ωB97M-V's values with no outer waters were 0.47 V off on average (83% of their mean size), with a mean error of +0.43. The other methods' average misses were: PBE0-D3(BJ) 0.36, r²SCAN-D4 0.27, LC-ωPBE-D3(BJ) 0.44, CCSD(T) 0.29 (on 12). Between like-charged cases that differ only in the ion or the ligand, the 104 changes were off by 29% of their measured mean size, and 99% of the 83 of 0.2 V or more had the right sign. Within one oxidation state, the 46 changes were off by 18% of their measured mean size, and 100% of the 35 of 0.2 V or more had the right sign. The check of ωB97M-V, whose marks were 0.3 V, 50% and 85%, was missed."], "members": [{"member": "chloride", "note": "[VOCl₂(OH)(H₂O)₂] + e⁻ ⇌ [VOCl₂(OH)(H₂O)]⁻ + H₂O. Its record lists a doubt.", "ωB97M-V": 1.39, "PBE0-D3(BJ)": 1.11, "r²SCAN-D4": 0.57, "LC-ωPBE-D3(BJ)": 1.28}, {"member": "fluoride", "note": "[VOF₂(OH)(H₂O)₂] + e⁻ ⇌ [VOF₂(OH)(H₂O)]⁻ + H₂O. Its record lists a doubt.", "ωB97M-V": 1.02, "PBE0-D3(BJ)": 0.75, "r²SCAN-D4": 0.14, "LC-ωPBE-D3(BJ)": 0.89}], "agreement": {"margin": 0.05, "all methods": {"on_each_member's_sign": {"agree": 2, "disagree": 0}, "on_each_pair's_order": {"agree": 1, "disagree": 0}}, "PBE0-D3(BJ) against ωB97M-V": {"on_each_member's_sign": {"agree": 2, "disagree": 0}, "on_each_pair's_order": {"agree": 1, "disagree": 0}, "mean_difference": -0.275, "mean_absolute_difference_as_percent_of_the_mean_size": 22.8, "mean_absolute_difference_in_changes_between_members_as_percent_of_their_mean_size": 2.7}, "r²SCAN-D4 against ωB97M-V": {"on_each_member's_sign": {"agree": 2, "disagree": 0}, "on_each_pair's_order": {"agree": 1, "disagree": 0}, "mean_difference": -0.85, "mean_absolute_difference_as_percent_of_the_mean_size": 70.5, "mean_absolute_difference_in_changes_between_members_as_percent_of_their_mean_size": 16.2}, "LC-ωPBE-D3(BJ) against ωB97M-V": {"on_each_member's_sign": {"agree": 2, "disagree": 0}, "on_each_pair's_order": {"agree": 1, "disagree": 0}, "mean_difference": -0.12, "mean_absolute_difference_as_percent_of_the_mean_size": 10.0, "mean_absolute_difference_in_changes_between_members_as_percent_of_their_mean_size": 5.4}}}]}